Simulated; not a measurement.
{"formula": "As2Se3", "space_group": "C2/m", "property": "point defect", "of": {"defect": "Al on As's site", "site": ["As", "4i", 0.2955, 0, 0.8623]}, "method": {"name": "HSE06 supercell at one k-point, with the atoms relaxed from where r²SCAN+rVV10 left them after a search in PBEsol, and corrected for its size, with r²SCAN+rVV10's changes of energy in a larger supercell of 100 atoms", "program": "VASP 6.6.1, with our DFT code for the band gap and the permittivities, and pydefect 0.10.1 for the correction", "known_error": "This sort of defect wasn't checked systematically, but donors' levels deeper than 0.1 eV were 0.3 eV from measured ones on average, and anion vacancies' 0.5 eV; those tests had no larger supercell and no relaxation in the hybrid."}, "notes": ["Only the nearest neighbours are listed, so longer bonds may be left out. An element's sites are numbered in the order in which the structure lists them.", "The remaining notes are on the crystal's structure and ground state.", "The measured crystal that matches it was made under high pressure, and may be only metastable at normal pressure.", "A real form can lie above another if it is made at high pressure or temperature. DFT can also misrank two forms, as r²SCAN puts rutile above anatase, and hcp Co above bcc."], "caution": "The crystal's structure or ground state is in some doubt; see the notes after the results.", "values": {"host_band_gap_eV": 1.01, "stable_charges": [0], "further_charges_may_be_stable": true, "transition_levels": []}, "structure": {"cell": {"a": 13.679, "b": 3.734, "c": 9.503, "beta": 94.74}, "sites": [["As", "4i", 0.1154, 0, 0.4328], ["As", "4i", 0.2955, 0, 0.8623], ["Se", "4i", 0.1309, 0, 0.9661], ["Se", "4i", 0.2728, 0, 0.3346], ["Se", "4i", 0.4665, 0, 0.7111]], "relaxed_in": "r²SCAN+rVV10", "starting_structure": "a measured one from the Crystallography Open Database"}, "ground_state": {"method": "r²SCAN+rVV10", "program": "our DFT code", "energy_above_hull_meV_per_atom": 14, "magnetic_order": "none"}, "notes_on_the_results": {"notes": ["Charges from 0 to −2 were calculated, in a supercell of 50 atoms whose images lie 9.5 Å apart. There, at one mean-value k-point, away from Γ, VASP relaxed 24 defect structures with PBEsol, and then, with r²SCAN+rVV10, the best at each charge that the defect held. A relaxation stops, often at its first step in the second functional, once it is predicted to gain under 4 meV more in the first or 8 meV in the second, and that gain is counted. One that runs out of steps may have up to 50 meV left. The size correction (after Kumagai and Oba) uses a static permittivity of 13 to 99 by axis. Each of two sites of As had its own search through the charges. The numbers here are for the site As2, on which the defect costs least in r²SCAN+rVV10, to within 0.05 eV, at a charge of 0.", "VASP then relaxed the perfect cell and one of the defect's structures in HSE06, on the same lattice but without dispersion forces. The perfect cell's atoms moved by up to 0.03 Å, which gained 0.11 eV, and the defect's structures were given the same moves beforehand. The valence-band top is the perfect cell's highest level, moved by r²SCAN's step from its k-point to the true top. The gap of 1.01 eV is HSE06's by our DFT code on r²SCAN's structure, less the 0.05 eV by which relaxing narrowed it at the cell's k-point.", "With r²SCAN+rVV10, VASP also relaxed the states that are stable or nearly so in a larger supercell, of 100 atoms whose images lie 13.7 Å apart, and corrected them likewise. That changed their energies by +0.09 eV at 0. HSE06 wasn't run in that cell, and its energies at those charges are given the same changes.", "The defect is neutral at every Fermi level, with no level found in the gap. No positive state was found to be stable in the gap. No negative state was found to be stable in the gap.", "Counting from the valence-band top, the study from r²SCAN+rVV10's energies, in HSE06's gap of 1.06 eV on r²SCAN's structure, has no level in the gap.", "At a charge of 0, it has 6 Se at 2.50 to 2.60 Å, where As had 6 Se at 2.51 to 2.85 Å.", "The defect's own relaxation in HSE06 gained 0.03 eV at 0.", "No run was made at a positive charge, since the search stops where PBEsol shows no level of the defect's own for more holes, so such a state isn't ruled out.", "The levels on the other site are only for information, and are from r²SCAN+rVV10's energies in the first supercell, counted from HSE06's valence-band top. On As1 it costs 0.73 eV more in mid-gap, and has no level in the gap.", "The remaining notes are on the crystal's structure and ground state.", "The crystal lies 14 meV per atom above another structure of this formula, a measured one (COD 9011471) in space group P2_1/c, whose strongest bonds, judged by their lengths, form layers.", "At its size, the gap in r²SCAN+rVV10 is typically 20 to 40% too narrow, by our tests, and can be under half the real one."]}, "run_times": {"this_property": ["Our DFT code, r²SCAN single point, 2 runs (10 atoms): 6 s (40 k-points) and 14 s (160 k-points) on 4 vCPUs (AMD EPYC).", "Our DFT code, r²SCAN single point with band energies, 2 runs (10 atoms, 108 k-points): 7 s (bands at 67 k-points) and 11 s (bands at 157 k-points) on 16 vCPUs (AMD EPYC).", "Our DFT code, r²SCAN single point with band energies, 5 runs (10 atoms): from 9 s (108 k-points, bands at 10 k-points) to 18 s (108 k-points, bands at 55 k-points) on 4 vCPUs (AMD EPYC), summing to 65 s.", "Our DFT code, HSE06 single point with band energies (10 atoms, 81 k-points, bands at 13 k-points): 4.7 min on 16 vCPUs (AMD EPYC).", "Our DFT code, r²SCAN DFPT Γ-point phonons, permittivity and Born charges with their ground state (10 atoms, 108 k-points, 450-point k-mesh for the density and further k-points of its own for the field's response): 3.0 min on 16 vCPUs (AMD EPYC).", "pydefect, finite-size charge corrections, 7 runs: 2 to 3 s each on 4 vCPUs (Intel Xeon), summing to 20 s.", "Its runs, timed or not, include those on the perfect crystal, and the semilocal search for the defect's structures."]}}